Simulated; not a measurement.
{"material": "amorphous Ge₁₈Sn₁₃Sb₆Se₆₃", "nominal_atomic_percent": {"Ge": 18.0, "Sb": 6.0, "Se": 63.0, "Sn": 13.0}, "how_its_cells_were_made": "A learned potential (a NEP) cooled 6 melts of about 100 atoms (starting temperature 1200 K) at 0.7 K/ps, under 0.3 GPa, and another, PET-MAD, annealed them. VASP, in r²SCAN+rVV10 without spin, then relaxed each glass's atoms and volume at 0 K. The melts were cooled under a load, which was chosen to bring six trial glasses near their measured densities. So fast a quench leaves more disorder than a real glass has, and the composition may really crystallise or unmix.", "cell": "Number 2 of 6. One cell's values scatter about the glass's.", "atoms_in_the_cell": {"Ge": 18, "Sb": 6, "Se": 63, "Sn": 13}, "structure": {"method": "A learned potential's quench, last relaxed in r²SCAN+rVV10 by our DFT code.", "cubic_cell_side_angstrom": 14.344, "positions_angstrom": {"Ge": [[14.07, 13.67, 10.73], [9.03, 9.8, 11.09], [9.36, 6.29, 9.27], [1.95, 10.39, 10.09], [7.99, 9.43, 5.26], [12.32, 6.88, 0.83], [14.13, 4.26, 2.63], [13.83, 13.89, 0.26], [12.92, 12.82, 5.87], [5.53, 8.2, 7.28], [1.97, 7.53, 7.72], [10.92, 14.33, 12.33], [10.36, 9.77, 13.92], [5.04, 13.44, 14.04], [3.44, 10.8, 1.73], [3.32, 4.49, 3.57], [5.31, 13.3, 3.47], [10.56, 4.01, 2.06]], "Sb": [[4.57, 9.61, 12.08], [6.44, 0.84, 6.66], [9.55, 12.45, 6.97], [11.24, 10.82, 3.72], [3.6, 1.01, 9.5], [5.82, 8.48, 2.94]], "Se": [[5.03, 1.19, 12.97], [1.2, 12.5, 9.25], [6.99, 7.27, 5.22], [4.93, 4.47, 5.35], [2.03, 10.09, 12.44], [0.82, 4.51, 0.55], [2.94, 12.88, 0.71], [8.71, 0.44, 8.01], [12.33, 2.76, 2.99], [1.4, 9.67, 2.02], [3.35, 6.88, 13.58], [1.0, 14.12, 12.7], [0.45, 6.13, 6.55], [7.23, 13.44, 4.85], [12.18, 12.47, 11.48], [7.84, 10.17, 3.01], [4.17, 10.07, 9.43], [2.26, 3.4, 11.61], [9.83, 4.97, 11.09], [2.13, 2.18, 7.63], [8.1, 5.05, 7.68], [11.24, 4.94, 14.33], [13.56, 10.75, 4.89], [13.29, 5.16, 10.66], [10.3, 9.52, 5.81], [9.77, 5.67, 3.72], [4.27, 11.17, 3.95], [13.84, 7.78, 13.66], [10.91, 13.37, 4.59], [13.41, 6.57, 2.98], [7.13, 6.68, 1.47], [11.88, 0.8, 0.01], [6.62, 13.44, 1.46], [8.76, 2.21, 4.93], [8.92, 11.74, 9.77], [6.28, 4.89, 12.41], [5.24, 12.18, 11.99], [11.19, 9.0, 11.82], [5.52, 2.84, 9.24], [10.92, 11.93, 0.39], [4.96, 13.53, 8.14], [3.38, 6.13, 9.12], [12.04, 3.46, 7.01], [0.26, 0.05, 5.82], [5.19, 9.83, 0.56], [0.5, 0.78, 1.96], [10.51, 8.29, 1.45], [11.17, 7.44, 8.26], [4.48, 3.4, 1.71], [8.81, 2.62, 1.33], [8.1, 10.15, 13.27], [11.94, 12.55, 7.99], [13.79, 1.28, 9.52], [7.77, 7.99, 10.07], [6.54, 10.45, 6.8], [3.76, 0.58, 4.07], [10.59, 1.92, 11.08], [8.7, 13.79, 12.99], [0.49, 8.76, 9.11], [2.94, 6.77, 3.23], [1.33, 3.38, 4.24], [13.25, 11.59, 0.81], [3.28, 8.68, 6.19]], "Sn": [[2.58, 2.11, 14.03], [8.35, 6.6, 12.69], [12.91, 5.55, 8.19], [1.49, 7.15, 1.05], [3.84, 4.0, 7.67], [5.22, 5.49, 0.26], [1.52, 6.01, 11.35], [1.56, 13.29, 3.69], [9.85, 4.2, 5.98], [13.84, 2.68, 11.82], [7.16, 13.77, 10.4], [8.34, 2.19, 12.64], [7.4, 4.03, 3.31]]}}, "density": {"method": "The volume that VASP's r²SCAN+rVV10 gave after the learned potential's quench.", "known_error": "It was about 4% under the measured density in 32 chalcogenide glasses and films.", "g_per_cm3": 4.81}, "thermal_conductivity": {"method": "Calculated by the harmonic theory of Allen and Feldman, in r²SCAN+rVV10 without spin, by our plane-wave PAW DFT code. That relaxed the cell's atoms again at its volume, to 0.003 eV/Å, and found its force constants by perturbation theory, at 300 eV and Γ. They were interpolated to 4×4×4 wavevectors, with the long-ranged forces of the Born charges. A mode's diffusivity sums its couplings to the others by the heat flux, and we gave that sum's delta function a Gaussian's standard deviation of 0.37 meV, which is four spacings of the lower half of the modes. The modes have Bose–Einstein statistics, and the structure is frozen at every temperature. Anharmonicity, the long free paths of sound waves, any electrons' heat and a film's interfaces are left out.", "known_error": "It usually reads low, and it failed its check on changes. For about 35 chalcogenide glasses and films at room temperature, it gave a median of about 0.75 of the measured value, and 0.6 to 1.15 for eight in ten. Most bulk selenides read about 0.7, as did Ge₂Sb₂Te₅, the best-measured film, while one laboratory's films and two Te-rich glasses mostly read high. It followed the changes among bulk Ge–Ga–Se glasses, but among like tellurides it did worse than assuming none. Other temperatures are unchecked, and many such glasses soften or crystallise below 600 K.", "at_300_k_w_per_m_k": 0.167, "along_x_y_and_z_at_300_k_w_per_m_k": [0.181, 0.152, 0.169], "by_temperature_w_per_m_k": {"100 K": 0.151, "150 K": 0.16, "200 K": 0.164, "250 K": 0.166, "300 K": 0.167, "400 K": 0.169, "500 K": 0.169, "600 K": 0.169}}, "dielectric_response": {"method": "Perturbation theory in r²SCAN+rVV10 by our DFT code, on one shifted k-point, with the ions' part from the harmonic modes at Γ. One soft mode can dominate that part in a cell.", "known_error": "These weren't checked against measurements, and defect levels in a quenched cell's gap can inflate them. In 99 chalcogenide cells the electronic constant was a median 6% above that of a method in VASP, and the static one 9%.", "electronic_dielectric_constant": 9.04, "static_dielectric_constant": 18.4, "mean_born_charges_e": {"Ge": 2.6, "Sb": 3.46, "Se": -1.71, "Sn": 3.09}}, "run_times": ["r²SCAN+rVV10 relaxation, perturbation theory with a field and Allen–Feldman sums in our DFT code (100 atoms): 654 s on 16 vCPUs (AMD EPYC)."]}